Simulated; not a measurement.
{"material": "amorphous Y₀.₇Si₀.₃O₁.₆₅ on monolayer MoS₂", "family": "amorphous insulators on monolayer channels", "design": {"channel": "MoS2", "host": "Y", "guest": "Si", "share": 0.3, "nitrogen": 0}, "what": "one cell of amorphous Y₀.₇Si₀.₃O₁.₆₅", "formula": "Y28O66Si12", "method": "Quenched from the melt with the learned potential PET-MAD, which also gave the vibrations, and relaxed with its cell in r²SCAN (our DFT code). The gap with vibrations is from one snapshot, so its difference from the gap at rest is noisy. A gap is at Γ. It passes over one filled level for every 20 anions, and up to as many empty ones that are spread over fewer than ten atoms. The optical permittivity is from r²SCAN in VASP.", "check_against_measurements": {"summary": "This method failed its check, against 20 barriers for holes by photoemission on MoS₂ and WS₂ of one or more layers. A change of insulator was 1.31 eV off (root mean square), where 0.5 was allowed and predicting no change gives 1.28. The values were 1.0 eV off, and the worst, one each of TiO₂ and ZnO, 2.5 eV. Three changes of channel on silica were 0.95 eV off, against 0.57. Six conduction edges by internal photoemission were from 0.4 eV too low to 1.4 eV too high. These figures are from before hydrogen was tethered to the anions in the melt. The channel's gap, which the barrier for electrons subtracts, is unchecked, as are the density, the permittivity and the bonds.", "properties": {}}, "caveats": ["By our own rule, a cell is partly crystallised if its cations' strongest Bragg peak is over half a perfect crystal's. Glassy ones have 0.15 to 0.4 of it, and some lie between.", "The hybrid's gaps of these glasses can miss those of real films by about 2 eV either way. Silica's is 9.9 eV against a measured 8.9 (Afanas'ev and Stesmans, 2000)."], "quench_ps": 13.8, "partly_crystallised": false, "density_g_cm3": 4.358, "optical_permittivity_zz": 3.366, "gap_ev": {"r2scan": 4.522, "hse06": 5.565, "dielectric_dependent_pbe0": 6.747, "dielectric_dependent_pbe0_with_vibrations": 6.557}, "cations": {"Si": {"anions_around": 4.0, "median_bond_angstrom": 1.629}, "Y": {"anions_around": 6.679, "median_bond_angstrom": 2.312}}, "largest_force_left_ev_angstrom": 0.045, "structure_from_learned_potential": {"lattice_angstrom": [[11.39, 0.0, 0.0], [0.0, 11.39, 0.0], [0.0, 0.0, 11.39]], "sites_fractional": [["O", 0.4289, 0.9136, 0.0518], ["O", 0.4168, 0.8578, 0.2865], ["O", 0.6565, 0.2111, 0.3808], ["O", 0.1808, 0.5534, 0.4714], ["O", 0.0102, 0.0826, 0.8139], ["O", 0.192, 0.0938, 0.0407], ["Y", 0.6084, 0.0059, 0.0074], ["Y", 0.0227, 0.2587, 0.7055], ["Y", 0.3205, 0.7064, 0.7336], ["O", 0.5984, 0.1801, 0.1277], ["Y", 0.7926, 0.7819, 0.1352], ["O", 0.3424, 0.3701, 0.2995], ["O", 0.9116, 0.9181, 0.2184], ["Y", 0.5371, 0.2886, 0.9612], ["Y", 0.3182, 0.0009, 0.9242], ["O", 0.5912, 0.1642, 0.6249], ["Si", 0.4813, 0.8349, 0.1597], ["Y", 0.3617, 0.4626, 0.4707], ["O", 0.0775, 0.4946, 0.2793], ["O", 0.8905, 0.3048, 0.3192], ["Si", 0.9142, 0.9463, 0.3538], ["Si", 0.069, 0.9544, 0.7971], ["Y", 0.5093, 0.7583, 0.4391], ["O", 0.8802, 0.2225, 0.5713], ["O", 0.1222, 0.129, 0.2566], ["O", 0.1866, 0.3546, 0.7714], ["Y", 0.7966, 0.6555, 0.4252], ["O", 0.4779, 0.6429, 0.8195], ["O", 0.1435, 0.9032, 0.9053], ["O", 0.3374, 0.708, 0.5337], ["Si", 0.0673, 0.4729, 0.4198], ["O", 0.3009, 0.0031, 0.5162], ["O", 0.9364, 0.5106, 0.4604], ["O", 0.4612, 0.4131, 0.1151], ["Y", 0.1403, 0.4286, 0.9614], ["O", 0.3639, 0.4048, 0.8992], ["Si", 0.3267, 0.3854, 0.7608], ["O", 0.9837, 0.773, 0.0514], ["O", 0.4761, 0.6955, 0.1224], ["Si", 0.198, 0.6924, 0.5063], ["O", 0.9216, 0.1452, 0.0746], ["O", 0.7952, 0.9303, 0.9972], ["O", 0.8656, 0.6996, 0.6135], ["Y", 0.0859, 0.6911, 0.2033], ["Y", 0.72, 0.0654, 0.5182], ["Si", 0.3232, 0.4086, 0.1661], ["Si", 0.2225, 0.1614, 0.1609], ["O", 0.5842, 0.9198, 0.5567], ["O", 0.9542, 0.5596, 0.7934], ["O", 0.8503, 0.8479, 0.4324], ["Y", 0.9855, 0.8481, 0.5793], ["O", 0.4791, 0.1132, 0.9027], ["Y", 0.5914, 0.5267, 0.7155], ["Y", 0.7744, 0.3647, 0.4813], ["O", 0.4652, 0.5761, 0.3727], ["O", 0.2389, 0.3003, 0.1114], ["O", 0.844, 0.0705, 0.3648], ["O", 0.4206, 0.2623, 0.4846], ["O", 0.7301, 0.4857, 0.3336], ["O", 0.6352, 0.4271, 0.8802], ["O", 0.7886, 0.4768, 0.6467], ["O", 0.8118, 0.3424, 0.073], ["Y", 0.4014, 0.5867, 0.98], ["Si", 0.5077, 0.2747, 0.5958], ["O", 0.3409, 0.1135, 0.2265], ["O", 0.4293, 0.2914, 0.7178], ["O", 0.1324, 0.7158, 0.6306], ["O", 0.1602, 0.8695, 0.1807], ["Y", 0.589, 0.5636, 0.2287], ["O", 0.2947, 0.0913, 0.7375], ["Si", 0.8488, 0.5909, 0.704], ["Y", 0.2381, 0.9482, 0.3312], ["O", 0.1345, 0.947, 0.6704], ["Y", 0.6924, 0.8094, 0.682], ["O", 0.3783, 0.8756, 0.7836], ["O", 0.5799, 0.3942, 0.5692], ["O", 0.6553, 0.72, 0.314], ["O", 0.7613, 0.1822, 0.9091], ["Y", 0.8913, 0.4754, 0.2137], ["O", 0.6177, 0.8822, 0.1553], ["O", 0.0377, 0.9754, 0.4216], ["Y", 0.0332, 0.969, 0.0774], ["O", 0.636, 0.9471, 0.8095], ["Y", 0.0183, 0.1867, 0.4171], ["O", 0.1264, 0.1526, 0.5855], ["O", 0.7436, 0.5906, 0.0925], ["O", 0.9068, 0.6687, 0.2623], ["O", 0.9651, 0.8559, 0.7865], ["O", 0.7457, 0.641, 0.7956], ["Y", 0.0463, 0.7013, 0.8941], ["Y", 0.4823, 0.2212, 0.2972], ["Y", 0.8048, 0.4998, 0.9405], ["Si", 0.2231, 0.0555, 0.621], ["O", 0.1038, 0.3484, 0.4732], ["Si", 0.87, 0.2414, 0.9838], ["O", 0.8214, 0.9577, 0.6407], ["O", 0.2224, 0.6202, 0.892], ["O", 0.6221, 0.6698, 0.5725], ["O", 0.2576, 0.5217, 0.112], ["O", 0.9613, 0.3145, 0.8986], ["Y", 0.4814, 0.0153, 0.7049], ["Y", 0.819, 0.0123, 0.8302], ["O", 0.3538, 0.4949, 0.6721], ["Y", 0.7766, 0.189, 0.2209], ["O", 0.0012, 0.5328, 0.0329], ["O", 0.1476, 0.7677, 0.3983]]}, "structure_after_r2scan": {"lattice_angstrom": [[11.166, -0.39, 0.458], [-0.39, 11.69, 0.067], [0.458, 0.067, 11.366]], "sites_fractional": [["O", 0.4422, 0.8786, 0.069], ["O", 0.4179, 0.8319, 0.3044], ["O", 0.6196, 0.1657, 0.3854], ["O", 0.1714, 0.5788, 0.4996], ["O", 0.0135, 0.1013, 0.8017], ["O", 0.1652, 0.09, 0.0434], ["Y", 0.6088, 0.9979, 0.0186], ["Y", 0.0325, 0.2733, 0.7102], ["Y", 0.3296, 0.6931, 0.776], ["O", 0.5837, 0.161, 0.1384], ["Y", 0.7836, 0.7629, 0.1412], ["O", 0.372, 0.3472, 0.2896], ["O", 0.9074, 0.9197, 0.2043], ["Y", 0.5398, 0.2608, 0.9785], ["Y", 0.2931, 0.9495, 0.9964], ["O", 0.5748, 0.1466, 0.6387], ["Si", 0.4918, 0.8093, 0.1769], ["Y", 0.3264, 0.4325, 0.4693], ["O", 0.0969, 0.5497, 0.2779], ["O", 0.8853, 0.2978, 0.3252], ["Si", 0.9099, 0.953, 0.3389], ["Si", 0.0746, 0.9813, 0.7725], ["Y", 0.5092, 0.7381, 0.4539], ["O", 0.9047, 0.2448, 0.5783], ["O", 0.1384, 0.2121, 0.2413], ["O", 0.1961, 0.3656, 0.7828], ["Y", 0.8015, 0.6516, 0.4248], ["O", 0.5211, 0.6687, 0.8021], ["O", 0.1286, 0.9272, 0.8848], ["O", 0.3423, 0.7237, 0.5718], ["Si", 0.0803, 0.5069, 0.4127], ["O", 0.3009, 0.0516, 0.4522], ["O", 0.9367, 0.507, 0.4452], ["O", 0.4884, 0.4235, 0.1001], ["Y", 0.1542, 0.4653, 0.9605], ["O", 0.3617, 0.4819, 0.8813], ["Si", 0.3391, 0.4049, 0.7657], ["O", 0.9591, 0.7746, 0.0249], ["O", 0.488, 0.6746, 0.1419], ["Si", 0.2014, 0.7085, 0.5513], ["O", 0.8926, 0.1532, 0.0714], ["O", 0.8046, 0.951, 0.9742], ["O", 0.8988, 0.696, 0.6016], ["Y", 0.0796, 0.6868, 0.1384], ["Y", 0.6806, 0.037, 0.5124], ["Si", 0.3508, 0.3809, 0.1528], ["Si", 0.2283, 0.1577, 0.1462], ["O", 0.5596, 0.8934, 0.5789], ["O", 0.9617, 0.5565, 0.7866], ["O", 0.8551, 0.8444, 0.4204], ["Y", 0.9818, 0.8689, 0.5621], ["O", 0.4603, 0.0862, 0.9282], ["Y", 0.5969, 0.5141, 0.698], ["Y", 0.7879, 0.3619, 0.4953], ["O", 0.4488, 0.5631, 0.3969], ["O", 0.3296, 0.258, 0.0824], ["O", 0.8322, 0.0643, 0.3636], ["O", 0.4104, 0.2661, 0.5134], ["O", 0.7287, 0.4738, 0.3424], ["O", 0.6278, 0.4378, 0.8827], ["O", 0.793, 0.4861, 0.6444], ["O", 0.7833, 0.3401, 0.0786], ["Y", 0.5281, 0.5776, 0.9751], ["Si", 0.5009, 0.2601, 0.6186], ["O", 0.3156, 0.0705, 0.2074], ["O", 0.4378, 0.3051, 0.7504], ["O", 0.1424, 0.7235, 0.684], ["O", 0.1782, 0.8533, 0.1516], ["Y", 0.5796, 0.5376, 0.2532], ["O", 0.3273, 0.1032, 0.6831], ["Si", 0.8626, 0.5954, 0.6992], ["Y", 0.2367, 0.9164, 0.3192], ["O", 0.1409, 0.981, 0.6385], ["Y", 0.6688, 0.7948, 0.704], ["O", 0.3537, 0.8625, 0.8298], ["O", 0.6035, 0.3628, 0.5841], ["O", 0.6585, 0.7009, 0.3155], ["O", 0.7281, 0.1802, 0.9165], ["Y", 0.9025, 0.4666, 0.2279], ["O", 0.6278, 0.8745, 0.1685], ["O", 0.0408, 0.992, 0.3886], ["Y", 0.9846, 0.9842, 0.0372], ["O", 0.6308, 0.9407, 0.8226], ["Y", 0.0296, 0.2047, 0.4079], ["O", 0.1482, 0.1897, 0.5677], ["O", 0.7075, 0.5936, 0.0677], ["O", 0.8998, 0.6599, 0.2434], ["O", 0.9594, 0.888, 0.7604], ["O", 0.7642, 0.6479, 0.7963], ["Y", 0.0307, 0.7313, 0.8529], ["Y", 0.4391, 0.1724, 0.3327], ["Y", 0.814, 0.4935, 0.941], ["Si", 0.2406, 0.0895, 0.5801], ["O", 0.1278, 0.3814, 0.4366], ["Si", 0.8395, 0.2447, 0.9853], ["O", 0.8031, 0.9582, 0.6257], ["O", 0.1814, 0.6515, 0.9298], ["O", 0.6409, 0.6611, 0.5681], ["O", 0.2521, 0.4623, 0.1156], ["O", 0.9285, 0.3182, 0.8871], ["Y", 0.4655, 0.0027, 0.7486], ["Y", 0.8087, 0.0311, 0.8018], ["O", 0.376, 0.4896, 0.6528], ["Y", 0.7545, 0.1858, 0.2346], ["O", 0.9854, 0.5174, 0.0485], ["O", 0.1488, 0.7959, 0.4608]]}, "run_times": ["r²SCAN and HSE06 on the channel in our DFT code, 2 runs (3 to 12 atoms): 8 to 30 s each on 16 vCPUs (AMD EPYC, Intel Xeon).", "melt, quench and vibrations of the glass with PET-MAD, 6 runs (106 atoms): 1,943 to 2,225 s each on 4 vCPUs (AMD EPYC).", "r²SCAN relaxation of the glass in our DFT code, 6 runs (106 atoms): 108 to 1,017 s each on 16 vCPUs (AMD EPYC, Intel Xeon).", "levels of the glass in our DFT code, once with HSE06 and twice with dielectric-dependent PBE0, 6 runs (106 atoms): 289 to 596 s each on 16 vCPUs (AMD EPYC, Intel Xeon).", "melt and quench of the film with PET-MAD, 16 runs (126 atoms): 1,366 to 2,150 s each on 4 vCPUs (AMD EPYC).", "relaxation of the sheet on the film with PET-MAD and D3, 16 runs (162 atoms): 492 to 650 s each on 4 vCPUs (AMD EPYC).", "r²SCAN+rVV10 relaxation of the stack in our DFT code, 16 runs (162 atoms): 65 to 199 s each on 16 vCPUs (AMD EPYC, Intel Xeon)."]}